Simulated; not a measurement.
{"formula": "CuV2Se4", "space_group": "Fd-3m", "property": "magnetic ground state among collinear orders", "method": {"name": "r²SCAN", "program": "dft", "known_error": "On metals of V to Ni other than oxides and halides in our tests, it told rightly whether a magnet has a net moment or is an antiferromagnet in 82 of 96, made strong magnets' net moments 14% too large on average, and gave moments to 13 of 22 that have no magnetic order. Its competing phases and elements may have used any of our builds. Put on one zero, their energies agreed within 0.13 meV per atom in nine of ten, but about one magnetic run in fifty ended in another state."}, "notes": ["The moments are spins alone, and a site's is that within a sphere whose radius is about 0.4 of its atom's shortest bond.", "The polarisation is averaged over about 0.1 eV.", "Moments that are too large can reverse the polarisation's sign, as they do in iron.", "In our tests r²SCAN made most magnetic metals' net moments too large, a few by over half. A weak moment can be several times too large, and even a large one may not be real.", "Without a U, r²SCAN can turn an insulating sulfide or selenide with moments into a metal, as r²SCAN did GaV₄S₈ in our tests, though most such metals had no gap in HSE06 either."], "caution": "Some of these results are doubtful; see the notes after them.", "values": {"magnetic_order": "ferromagnetic", "kind_of_order_is_decided_in_this_method": true, "net_moment_μB_per_formula_unit": 3.13, "magnetisation_T": 0.26, "site_moments_μB": {"Cu": -0.16, "V": 1.73, "Se": -0.13}, "spin_polarisation_at_fermi_level_percent": 80, "list_of_orders": [{"order": "parallel spins", "energy_meV_per_magnetic_atom": 0}, {"order": "spins opposed in none of the V–V pairs at 3.64 Å, all at 3.70 Å and none at 6.44 Å", "energy_meV_per_magnetic_atom": 26}, {"order": "spins opposed in none of the V–V pairs at 3.64 Å, half at 3.70 Å and all at 6.44 Å", "energy_meV_per_magnetic_atom": 40}, {"order": "spins opposed in all of the V–V pairs at 3.64 Å, half at 3.70 Å and all at 6.44 Å", "energy_meV_per_magnetic_atom": 42}]}, "structure": {"origin_choice": 2, "cell": {"a": 10.407}, "sites": [["Cu", "8a", 0.125, 0.125, 0.125], ["V", "16d", 0.5, 0.5, 0.5], ["Se", "32e", 0.2558, 0.2558, 0.2558]], "relaxed_in": "r²SCAN", "starting_structure": "a calculated one from the Alexandria database"}, "ground_state": {"method": "r²SCAN", "program": "dft", "energy_above_hull_meV_per_atom": 52}, "notes_on_the_results": {"notes": ["By their coarse meshes of k-points, the list's energies can be several meV off.", "This is the lowest state found from 20 collinear starts. The list's distances and energies, per V, are from rougher runs with fewer k-points, on one structure close to the final one. With the two compared states relaxed and with the full k-points, the best other state (spins opposed in all of the pairs at 3.64 Å, half at 3.70 Å and all at 6.44 Å) lies 23 meV per V higher. The list leaves out further states, from +55 up.", "Parallel spins gain 15.5 meV per V on leaving the crystal's symmetry, under which the electrons share a degenerate level's orbitals equally. That comes from filling some of those orbitals rather than others, together with the distortion, and mostly from the filling if the atoms hardly move.", "A distortion to a lower symmetry strains the crystal by up to 2.1% and shifts atoms by up to 0.05 Å, which is averaged out in the structure that is given."]}}